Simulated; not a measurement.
{"formula": "KNaRuBr6", "space_group": "P312", "property": "effective masses", "method": {"name": "r²SCAN+rVV10 without spin–orbit coupling or phonons, as the bare bands' conductivity masses, averaged over each edge's carriers at 300 K", "program": "The DFT code and BoltzTraP2 26.3.1"}, "notes": ["A carrier's mass is the harmonic mean over directions.", "The distance to the next band is the least at one k-point, among the states within 0.1 eV of the edge.", "The masses are averaged over magnetic domains.", "The moments are held in their order, which a real crystal may have lost at 300 K. Another order, even of nearly the same energy, can halve or double a heavy mass.", "Values are capped at 50 mₑ. A heavier mass is only rough, and the interpolation's noise can make it far too light.", "The remaining notes are on the crystal's structure and ground state.", "Without a U, the gap in r²SCAN+rVV10 of a compound with moments on an open d shell can be several times too narrow.", "r²SCAN+rVV10 can choose the wrong magnetic order, or give one to a crystal that really has none."], "caution": "Some of these results are doubtful; see the notes after them.", "values": {"electron_mass_mₑ": 5.2, "electron_masses_by_direction_mₑ": {"in the ab plane": 3.5, "along c": "over 50"}, "electron_density_of_states_mass_mₑ": 7.9, "effective_density_of_conduction_states_at_300_K_per_cm3": 5.5e+20, "distance_to_the_next_conduction_band_of_its_spin_eV": 0.0, "hole_mass_mₑ": 5.1, "hole_masses_by_direction_mₑ": {"in the ab plane": 4.9, "along c": 5.6}, "hole_density_of_states_mass_mₑ": 3.8, "effective_density_of_valence_states_at_300_K_per_cm3": 1.9e+20, "distance_to_the_next_valence_band_of_its_spin_eV": 0.48}, "structure": {"cell": {"a": 7.11, "c": 6.616}, "sites": [["K", "1a", 0, 0, 0], ["Na", "1d", "1/3", "2/3", 0.5], ["Ru", "1f", "2/3", "1/3", 0.5], ["Br", "6l", 0.3885, 0.0425, 0.7201]], "relaxed_in": "r²SCAN+rVV10", "starting_structure": "a calculated one from the Alexandria database"}, "ground_state": {"method": "r²SCAN+rVV10", "program": "dft", "energy_above_hull_meV_per_atom": 65, "magnetic_order": "antiferromagnetic"}, "notes_on_the_results": {"notes": ["Electrons: 3.53 mₑ in the ab plane and 80 along c, with a harmonic mean of 5.18. Their density-of-states mass, with all bands and valleys, is 7.85 mₑ. At the edge's own wavevector, the next band of its spin lies 0.04 eV higher. Among the states within 0.1 eV of the edge, that vertical distance falls to zero.", "The gap of these bands, 0.38 eV, is well under HSE06's, 1.60, so their edges may be other states than the real ones, or have other shapes.", "The magnetic cell is twice as large as the crystal's primitive cell. That folds the bands, so the next band can be the same one, brought from another wavevector.", "The remaining notes are on the crystal's structure and ground state.", "In its magnetic order, a distortion strains the crystal by up to 0.5% and shifts atoms by up to 0.04 Å, which is averaged out in the structure that is given.", "The ground state leaves out spin–orbit coupling, which is strong on Ru, and can change or remove the moments, and with them the order and any gap."], "on_the_method": {"known_error": "We have no test on magnets or on bands as narrow as its electrons' and holes', whose masses depend strongly on the functional, and whose real carriers often hop as small polarons."}}, "run_times": {"this_property": ["r²SCAN+rVV10 single point with band energies, 5 runs (18 atoms, 75 k-points, spin-polarised): from 32 s (bands at 10 k-points) to 5.0 min (bands at 320 k-points) on 16 vCPUs (Intel Xeon), summing to 12 min.", "BoltzTraP2, band interpolation and Boltzmann transport (18 atoms, 6 bands, 191 irreducible k-points): 4 s on 4 vCPUs (AMD EPYC).", "Together these used 3.2 vCPU-hours."]}}